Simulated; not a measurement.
{"series": "Substitutional Te at the perfect screw dislocation (glide set) in diamond-cubic elements", "what_changes": "the host", "about": "These values are gathered from the members' own records, and the series may have further members that aren't given here. A pair of members is compared in the methods that have both. The methods disagree on it if two put it in opposite orders, each by more than any stated margin, and it's otherwise too close to tell if one is within that margin. Signs are counted likewise. A percentage is null where the mean size is within the margin. Agreement between methods doesn't show that they're right.", "quantities": [{"quantity": "the binding energy at the best place found, with the Fermi level at mid-gap unless a note says otherwise, in eV (positive for attraction)", "methods_and_checks": ["Plane-wave PAW DFT, on periodic arrays of dislocations 1 to 4 nm apart. r²SCAN relaxed the structures, and the other methods are single points. This kind of calculation missed its small check against measurements. In Si, r²SCAN binds neutral O 44% and neutral B 90% more strongly than measured, and neutral Au 53% more weakly, though measurements average over sites. A weaker check of sites, mostly against images of nitride alloys, passed with 9 of 10: in eight cases in GaN, AlN and diamond (four from one experiment) r²SCAN puts the solute on the observed side of the core, as its size alone would, and in GaN it picks the dislocation that gathers more Al, but not the one that gathers more Mg. Binding energies in other hosts, and the charge levels, are unchecked."], "members": [{"member": "Si", "note": "Its charge is +1 at the core and +2 in the perfect crystal.", "r²SCAN": 0.91, "HSE06": 0.79, "dielectric-dependent r²SCAN hybrid": 0.91}, {"member": "Ge", "note": "Its charge is 0 at the core and +2 in the perfect crystal. Its Fermi level is 48% of the way up the gap. In r²SCAN the clean cell would itself take up charge at that Fermi level, so the neutral line isn't the true reference there. Its record lists other doubts.", "r²SCAN": 1.09, "HSE06": 1.04, "dielectric-dependent r²SCAN hybrid": 1.08}], "agreement": {"margin": 0.03, "all methods": {"on_each_member's_sign": {"agree": 2, "disagree": 0}, "on_each_pair's_order": {"agree": 1, "disagree": 0}}, "HSE06 against r²SCAN": {"on_each_member's_sign": {"agree": 2, "disagree": 0}, "on_each_pair's_order": {"agree": 1, "disagree": 0}, "mean_difference": -0.085, "mean_absolute_difference_as_percent_of_the_mean_size": 8.5, "mean_absolute_difference_in_changes_between_members_as_percent_of_their_mean_size": 38.9}, "dielectric-dependent r²SCAN hybrid against r²SCAN": {"on_each_member's_sign": {"agree": 2, "disagree": 0}, "on_each_pair's_order": {"agree": 1, "disagree": 0}, "mean_difference": -0.005, "mean_absolute_difference_as_percent_of_the_mean_size": 0.5, "mean_absolute_difference_in_changes_between_members_as_percent_of_their_mean_size": 5.6}}}]}